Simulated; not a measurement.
{"material": "amorphous Si₂N₂O", "defect": "interstitial Cl", "method": "These results are calculated by density functional theory, in the hybrid HSE06 unless a key names another functional. The film is modelled by 6 periodic cells, with no surface, which were chosen from 32 for a low energy, a wide gap and few dangling bonds. First the learned potential PET-MAD-S 1.6 quenched 1 from the melt at about 60 K/ps, with springs to keep hot anions from pairing; learned NEP potentials quenched 5 from the melt at about 4 K/ps and a chosen density, with springs against gas molecules, and the learned PET-MAD-S 1.6 annealed those. r²SCAN then aged each by keeping whichever of over 100 local disturbances lowered it, and r²SCAN+rVV10 relaxed it to zero stress. Plain r²SCAN then relaxed its atoms once more. Each site is a random hollow of a cell. The film only relaxes about the defect, and isn't melted or annealed with it, so an impurity that was there during growth may be bonded otherwise. The search can move the defect by a bond or more, and to another place at each charge. Our plane-wave PAW DFT code relaxed each charge at fixed volume and spin, first in r²SCAN (500 eV) from distorted starts and from the neighbouring charges' structures, and then in HSE06 (450 eV) from the best of those, at the k-point (¼, ¼, ¼), with Γ too for the band edges. Spin–orbit coupling and zero-point motion are left out. Charged cells have Kumagai and Oba's correction, and vertical levels that of Gake et al., both in our own code, with the film's dielectric constants from perturbation theory in r²SCAN, at Γ in one to three of its cells.", "known_error": "In our tests, mostly on vacancies, H and main-group guests in oxides and nitrides, a site's thermodynamic level in HSE06 moved by 0.05 eV in VASP at the same structures (root mean square), by 0.2 in a cell four times as large, and by 0.2 with 60% more starts, which moved a mean of six sites by 0.1. Most hardly moved, and a few by 1 eV or more. Those starts moved HSE06's vertical levels by 0.4 eV, and formation energies in both HSE06 and r²SCAN by 0.2, apart from two sites in Si₃N₄. Where we compared them, HSE06's gaps of such cells lay from about 1.5 eV under measured ones (SiO₂ and AlN) to about 1 over (Nb₂O₅), so whether a level near an edge is in a real film's gap isn't settled.", "check_against_measurements": "We found no measured level of an identified defect in an amorphous nitride. In HSE06, eleven vertical levels in amorphous oxides were 0.9 eV from measured absorption, photoemission and detrapping energies (root mean square), which misses our bar of 0.6, though an absorption also has the attraction that these leave out. The error in a change was 1.2 eV, against 2.1 for predicting none. HSE06's thermodynamic levels in two silicate glasses failed against redox potentials in melts: under 80% of pairs were in order, and changes were worse than predicting none. A melt compensates each charge and these cells don't, and the errors follow the defect's charge, by about 1 eV for each unit.", "definitions": "A level is the Fermi level at which two relaxed charges are equal in energy, whatever barrier lies between them. A vertical level keeps the atoms of its first charge, and has no attraction between electron and hole. Each method's edges are its own highest filled and lowest empty levels of the same cell with nothing added. They can be tail states, and they and the film's own traps can lie on the miscoordinated atoms that a fast quench leaves. U is the level at which a charge gains an electron less that at which it loses one. It is given only at sites where every carrier is on or beside the defect, so its mean needn't be the difference of the mean levels. A carrier counts as spread if under about half of it lies in a sphere of 15 atoms' volume. So small a cell can't hold a shallow, hydrogen-like state. A state with no unpaired electron is spin-restricted. Each method has its own state of each charge, which is the lowest that it found, except that one with a spread carrier has to be 0.7 eV lower to count, and one with a carrier trapped elsewhere 0.5 eV. Charges that weren't tried can be lower, as the film itself can trap further carriers. A bond is any contact within 0.45 Å of the covalent radii's sum that no third atom bridges at over 80°. Formation energies have the Fermi level at the method's own valence edge, and exchange atoms with Cl₂ molecules. They leave out what the glass itself gained, where undoing the defect shows a gain. An atom's spin or share is that in its Voronoi cell.", "charges_tried": ["+1", "0", "−1"], "site": "3 of 6", "place_angstrom": [4.58, 9.79, 5.26], "the_host_cells_atoms_by_number_of_bonds_in_r2scan": {"N": {"2": 1, "3": 42, "4": 1}, "O": {"2": 22}, "Si": {"4": 44}}, "structure_before_relaxing_made_from_the_r2scan_host": {"lattice_angstrom": [[10.882, 0.043, 0.028], [0.043, 10.531, -0.112], [0.028, -0.112, 10.928]], "positions_angstrom": {"N1": [3.54, 1.75, 7.59], "N2": [4.37, 1.35, 4.31], "N3": [6.91, 5.54, 5.62], "N4": [8.77, 7.48, 9.7], "N5": [7.25, 0.51, 3.97], "N6": [9.35, 7.92, 1.51], "N7": [2.83, 6.59, 3.69], "N8": [6.58, 8.0, 3.61], "N9": [4.87, 3.47, 5.88], "N10": [1.33, 0.74, 10.61], "N11": [2.66, 8.43, 6.0], "N12": [3.5, 10.51, 1.54], "N13": [9.22, 5.3, 0.28], "N14": [0.47, 10.29, 5.78], "N15": [8.69, 10.05, 10.65], "N16": [6.85, 6.48, 1.31], "N17": [10.92, 7.11, 3.71], "N18": [3.89, 5.09, 1.37], "N19": [2.04, 6.16, 10.32], "N20": [1.95, 9.88, 8.11], "N21": [6.34, 1.31, 6.62], "N22": [5.47, 5.63, 9.98], "N23": [1.88, 7.98, 1.6], "N24": [10.77, 5.55, 8.6], "N25": [2.93, 4.0, 3.85], "N26": [4.69, 7.68, 1.34], "N27": [8.09, 1.67, 8.77], "N28": [4.8, 7.43, 5.56], "N29": [6.72, 2.89, 4.08], "N30": [7.58, 9.65, 8.17], "N31": [2.05, 2.85, 5.73], "N32": [10.25, -0.04, 8.55], "N33": [5.35, 5.42, 3.75], "N34": [8.02, 5.11, 8.52], "N35": [9.54, 5.86, 6.01], "N36": [0.86, 2.49, 1.92], "N37": [0.3, 8.65, 10.29], "N38": [3.69, 9.12, 3.49], "N39": [1.55, 3.73, 10.6], "N40": [7.3, 3.44, 10.73], "N41": [10.88, 4.27, 4.09], "N42": [4.73, 9.72, 7.41], "N43": [5.84, 3.13, 8.7], "N44": [8.96, 3.05, 2.29], "O45": [6.29, 0.71, 10.39], "O46": [0.34, 7.77, 7.07], "O47": [1.95, 0.72, 3.89], "O48": [6.03, 8.27, 9.91], "O49": [2.86, 8.91, 10.51], "O50": [10.34, 1.63, 4.09], "O51": [3.95, 7.26, 8.25], "O52": [1.28, 5.48, 6.0], "O53": [9.19, 1.22, 6.46], "O54": [0.64, 2.01, 7.7], "O55": [7.22, 1.41, 1.57], "O56": [8.78, 5.78, 3.1], "O57": [8.95, 8.87, 4.18], "O58": [8.04, 3.49, 6.53], "O59": [10.03, 2.57, 10.71], "O60": [1.28, 5.42, 1.89], "O61": [6.84, 9.31, 5.75], "O62": [6.55, 7.17, 7.9], "O63": [6.74, 9.43, 1.44], "O64": [3.84, 0.51, 9.84], "O65": [0.08, 9.72, 2.98], "O66": [2.2, 4.15, 8.12], "Si67": [9.97, 5.73, 4.25], "Si68": [1.35, 4.88, 9.32], "Si69": [1.69, 7.78, 10.83], "Si70": [1.44, 6.79, 2.74], "Si71": [4.1, 8.18, 6.9], "Si72": [7.39, 8.16, 8.93], "Si73": [6.05, 1.45, 4.75], "Si74": [6.26, 7.97, 1.94], "Si75": [8.14, 5.13, 6.73], "Si76": [8.88, 3.58, 0.58], "Si77": [2.27, 5.05, 0.65], "Si78": [10.57, 2.9, 3.01], "Si79": [2.83, 0.15, 0.1], "Si80": [5.19, 6.1, 0.76], "Si81": [2.08, 2.7, 7.38], "Si82": [3.43, 8.73, 1.81], "Si83": [6.05, 4.27, 4.82], "Si84": [6.04, 6.73, 4.68], "Si85": [7.97, 2.02, 7.12], "Si86": [0.76, 10.09, 9.39], "Si87": [3.78, 5.25, 3.12], "Si88": [1.28, 9.05, 6.69], "Si89": [0.08, 6.16, 6.92], "Si90": [3.43, 7.88, 4.6], "Si91": [3.47, 0.17, 8.29], "Si92": [5.33, 7.04, 9.05], "Si93": [7.73, 2.02, 2.98], "Si94": [10.62, 0.82, 7.11], "Si95": [6.78, 2.12, 9.77], "Si96": [1.5, 4.24, 4.89], "Si97": [6.36, 10.09, 7.05], "Si98": [6.67, 4.49, 9.46], "Si99": [7.17, 0.12, 0.64], "Si100": [3.39, 0.25, 3.37], "Si101": [0.43, 0.3, 4.22], "Si102": [3.54, 2.79, 4.89], "Si103": [10.03, 8.44, 3.06], "Si104": [8.55, 6.32, 1.54], "Si105": [0.7, 2.42, 0.31], "Si106": [5.05, 2.54, 7.3], "Si107": [9.27, 5.8, 9.52], "Si108": [8.68, 0.1, 9.11], "Si109": [9.56, 8.53, 10.86], "Si110": [7.42, 9.37, 4.25], "Cl111": [4.58, 9.79, 5.26]}}, "gap_in_hse06_ev": 4.23, "gap_in_r2scan_ev": 3.28, "levels": [{"charges": "+1/0", "above_valence_edge_in_hse06_ev": 0.23, "below_conduction_edge_in_hse06_ev": 4.0, "above_valence_edge_in_r2scan_ev": -0.46}, {"charges": "0/−1", "above_valence_edge_in_hse06_ev": 0.34, "below_conduction_edge_in_hse06_ev": 3.89, "above_valence_edge_in_r2scan_ev": -0.18}], "vertical_levels": [{"from_charge": "+1", "to_charge": "0", "above_valence_edge_in_hse06_ev": 2.86, "below_conduction_edge_in_hse06_ev": 1.38}, {"from_charge": "0", "to_charge": "−1", "above_valence_edge_in_hse06_ev": 1.92, "below_conduction_edge_in_hse06_ev": 2.32}], "u_by_charge_in_hse06_ev": {"0": 0.11}, "states_in_hse06": [{"charge": "+1", "unpaired_electrons": 0, "carriers": "on or beside the defect", "lowest_of_the_charges_tried_at_fermi_levels": "below 0.23 eV", "formation_energy_in_hse06_ev": 3.75, "formation_energy_in_r2scan_ev": 4.2, "correction_included_in_hse06_ev": 0.45, "bonds_of_the_added_Cl": "N at 1.82 Å", "new_bonds_between_anions": ["N2–Cl111 at 1.82 Å"], "other_minima": [{"uncorrected_energy_over_this_in_hse06_ev": -0.14, "unpaired_electrons": 2, "carriers": "some trapped elsewhere in the film"}], "unpaired_electrons_tried_in_either_method": [0, 2], "starts": {"HSE06": 2, "r²SCAN": 17}, "largest_force_ev_per_angstrom": 0.017, "relaxed_positions_of_atoms_that_moved_over_0.15_angstrom": {"Si100": [3.26, 0.21, 3.21], "Cl111": [4.23, 10.74, 5.47]}}, {"charge": "0", "unpaired_electrons": 1, "carriers": "on or beside the defect", "lowest_of_the_charges_tried_at_fermi_levels": "above 0.23 eV and below 0.34 eV", "formation_energy_in_hse06_ev": 3.98, "formation_energy_in_r2scan_ev": 3.74, "bonds_of_the_added_Cl": "Si at 2.31, Si at 2.46 Å", "atoms_with_most_spin": [{"atom": "N2", "spin": 0.52, "from_the_added_atom_angstrom": 2.3, "bonds": "Si at 1.79, Si at 1.80, Si at 1.88 Å"}, {"atom": "Cl111", "spin": 0.34}, {"atom": "N42", "spin": 0.13, "from_the_added_atom_angstrom": 2.5, "bonds": "Si at 1.75, Si at 1.77, Si at 1.77 Å"}], "other_minima": [{"uncorrected_energy_over_this_in_hse06_ev": -0.44, "unpaired_electrons": 1, "carriers": "some trapped elsewhere in the film"}], "unpaired_electrons_tried_in_either_method": [1], "starts": {"HSE06": 2, "r²SCAN": 15}, "largest_force_ev_per_angstrom": 0.017, "relaxed_positions_of_atoms_that_moved_over_0.15_angstrom": {"N2": [4.37, 1.65, 3.77], "N9": [4.92, 3.31, 5.79], "N42": [4.79, 9.64, 7.58], "Si100": [3.33, 0.29, 3.22], "Cl111": [4.28, 10.73, 5.4]}}, {"charge": "−1", "unpaired_electrons": 0, "lowest_of_the_charges_tried_at_fermi_levels": "above 0.34 eV", "formation_energy_in_hse06_ev": 4.32, "formation_energy_in_r2scan_ev": 3.57, "correction_included_in_hse06_ev": 0.08, "bonds_of_the_added_Cl": "Si at 2.09, Si at 2.53 Å", "other_minima": [{"uncorrected_energy_over_this_in_hse06_ev": 0.11, "unpaired_electrons": 0}], "unpaired_electrons_tried_in_either_method": [0], "starts": {"HSE06": 2, "r²SCAN": 12}, "largest_force_ev_per_angstrom": 0.056, "relaxed_positions_of_atoms_that_moved_over_0.15_angstrom": {"N2": [4.23, 1.79, 3.51], "N9": [4.93, 3.25, 5.72], "N12": [3.41, 10.45, 1.42], "N21": [6.44, 1.28, 6.96], "N25": [2.85, 4.2, 3.88], "N27": [8.23, 1.7, 8.88], "N29": [6.73, 2.92, 3.93], "N38": [3.57, 9.21, 3.41], "N42": [4.8, 9.57, 7.65], "O55": [7.45, 1.39, 1.53], "O61": [7.06, 9.29, 5.85], "Si73": [5.78, 1.51, 4.3], "Si100": [3.28, 0.37, 3.17], "Si102": [3.51, 2.87, 4.68], "Si106": [5.15, 2.42, 7.27], "Cl111": [4.72, 10.63, 5.28]}}]}